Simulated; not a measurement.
{"formula": "Y2Ti2O7", "space_group": "C2/m", "property": "surface energy and band edges", "of": {"face": "(1 1 0)", "termination": "O, with O at 0.14 Å and Y at 0.61 Å beneath it as cut"}, "method": {"name": "r²SCAN on a slab, with HSE06 for the band edges that are marked so", "program": "dft", "known_error": "In our tests on ten faces, ionisation energies were on average 0.4 eV off in HSE06 and 0.8 in r²SCAN, and up to 1.1 and 1.7 too low (MgO), and seven faces' affinities 0.3 and 0.4 eV off on average, and up to 0.9 and 1.2; the surface energy is untested."}, "notes": ["The band edges are the crystal's own, and leave out the face's states in the gap.", "The cut breaks 13.4 Y–O (2.29 Å) and 6.7 Ti–O (2.47 Å) bonds per nm², for the two new faces together.", "The slab is bare and stoichiometric. A learned potential (PET-OMat) chose its cut and starting positions, from which r²SCAN relaxed it, with its middle held. A reconstruction may have been missed.", "The remaining notes are on the crystal's structure and ground state.", "In a wide-gap oxide of Ti, V, Nb, Ta, Mo or W, the gap in r²SCAN is typically 0 to 15% below the measured edge of absorption, by our tests."], "caution": "The crystal's structure or ground state is in some doubt; see the notes after the results.", "values": {"surface_energy_J_per_m2": 1.14, "ionisation_energy_eV": 7.15, "electron_affinity_eV": 2.76, "ionisation_energy_hse06_eV": 7.9, "electron_affinity_hse06_eV": 2.24, "gap_at_face_eV": 4.07, "filled_surface_states_above_valence_top_eV": 0.32, "tensile_surface_stress_averaged_over_directions_N_per_m": 1.6, "outer_atoms_move_out_from_slab_middle_A": {"O": -0.02}}, "structure": {"cell": {"a": 6.768, "b": 9.361, "c": 5.218, "beta": 101.17}, "sites": [["Y", "4g", 0, 0.3098, 0], ["Ti", "4i", 0.2449, 0, 0.4027], ["O", "2c", 0, 0, 0.5], ["O", "4i", 0.4219, 0, 0.7226], ["O", "8j", 0.2337, 0.1626, 0.2082]], "relaxed_in": "r²SCAN", "starting_structure": "a calculated one from the Alexandria database", "slab": {"atoms": 33, "thickness_A": 16.2, "surface_cell": {"a": 5.22, "b": 5.78, "gamma": 83.5}}}, "ground_state": {"method": "r²SCAN", "program": "dft", "energy_above_hull_meV_per_atom": 43, "magnetic_order": "none"}, "notes_on_the_results": {"notes": ["The remaining notes are on the crystal's structure and ground state.", "The crystal lies 43 meV per atom above another structure of this formula, one built by analogy with a form of Nd₂Ti₂O₇, in space group P2_1.", "Another structure of this formula, a measured one (COD 4030878) in space group Fd-3m, lies 34 meV per atom below the crystal."]}, "run_times": {"this_property": ["The learned potential PET-OMat, first guess at the structure, which DFT may not use (11 atoms): 9 s on 4 vCPUs (Intel Xeon).", "The learned potential PET-OMat, screening and relaxations of candidate slabs, 3 runs (at most 128 atoms): from 59 s (1 face) to 11 min (14 faces) on 16 vCPUs (AMD EPYC), summing to 13 min.", "r²SCAN relaxation in a fixed cell, 6 runs (cell with vacuum): from 8 s (22 atoms, 12 k-points, 4 steps) to 25 s (55 atoms, 6 k-points, 7 steps) on 16 vCPUs (AMD EPYC), summing to 1.7 min.", "r²SCAN single point, 4 runs (cell with vacuum): from 10 s (33 atoms, 12 k-points) to 22 s (55 atoms, 12 k-points) on 16 vCPUs (AMD EPYC), summing to 64 s.", "r²SCAN single point, 8 runs: from 8 s (11 atoms, 72 k-points) to 23 s (22 atoms, 16 k-points, cell with vacuum) on 4 vCPUs (AMD EPYC), summing to 2.1 min.", "r²SCAN single point with band energies, 3 runs (cell with vacuum): from 29 s (33 atoms, 16 k-points, bands at 38 k-points) to 48 s (55 atoms, 12 k-points, bands at 29 k-points) on 16 vCPUs (AMD EPYC), summing to 1.8 min.", "r²SCAN single point with band energies, 2 runs (11 atoms, bands at 1 k-point): 5 s (36 k-points) and 5 s (48 k-points) on 4 vCPUs.", "HSE06 single point with band energies (11 atoms, 36 k-points, bands at 7 k-points): 12 s on 16 vCPUs (AMD EPYC).", "HSE06 single point, 3 runs (cell with vacuum): from 20 s (22 atoms, 9 k-points) to 35 s (33 atoms, 6 k-points) on 16 vCPUs (AMD EPYC), summing to 76 s.", "Together these used 5.2 vCPU-hours.", "These runs were for 3 cuts of its faces together."]}}